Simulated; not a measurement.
{"material": "amorphous Si₂N₂O", "defect": "interstitial Na", "method": "These results are calculated by density functional theory, in the hybrid HSE06 unless a key names another functional. The film is modelled by 6 periodic cells, with no surface, which were chosen from 32 for a low energy, a wide gap and few dangling bonds. First the learned potential PET-MAD-S 1.6 quenched 1 from the melt at about 60 K/ps, with springs to keep hot anions from pairing; learned NEP potentials quenched 5 from the melt at about 4 K/ps and a chosen density, with springs against gas molecules, and the learned PET-MAD-S 1.6 annealed those. r²SCAN then aged each by keeping whichever of over 100 local disturbances lowered it, and r²SCAN+rVV10 relaxed it to zero stress. Plain r²SCAN then relaxed its atoms once more. Each site is a random hollow of a cell. The film only relaxes about the defect, and isn't melted or annealed with it, so an impurity that was there during growth may be bonded otherwise. The search can move the defect by a bond or more, and to another place at each charge. Our plane-wave PAW DFT code relaxed each charge at fixed volume and spin, first in r²SCAN (500 eV) from distorted starts and from the neighbouring charges' structures, and then in HSE06 (450 eV) from the best of those, at the k-point (¼, ¼, ¼), with Γ too for the band edges. Spin–orbit coupling and zero-point motion are left out. Charged cells have Kumagai and Oba's correction, and vertical levels that of Gake et al., both in our own code, with the film's dielectric constants from perturbation theory in r²SCAN, at Γ in one to three of its cells.", "known_error": "In our tests, mostly on vacancies, H and main-group guests in oxides and nitrides, a site's thermodynamic level in HSE06 moved by 0.05 eV in VASP at the same structures (root mean square), by 0.2 in a cell four times as large, and by 0.2 with 60% more starts, which moved a mean of six sites by 0.1. Most hardly moved, and a few by 1 eV or more. Those starts moved HSE06's vertical levels by 0.4 eV, and formation energies in both HSE06 and r²SCAN by 0.2, apart from two sites in Si₃N₄. Where we compared them, HSE06's gaps of such cells lay from about 1.5 eV under measured ones (SiO₂ and AlN) to about 1 over (Nb₂O₅), so whether a level near an edge is in a real film's gap isn't settled.", "check_against_measurements": "We found no measured level of an identified defect in an amorphous nitride. In HSE06, eleven vertical levels in amorphous oxides were 0.9 eV from measured absorption, photoemission and detrapping energies (root mean square), which misses our bar of 0.6, though an absorption also has the attraction that these leave out. The error in a change was 1.2 eV, against 2.1 for predicting none. HSE06's thermodynamic levels in two silicate glasses failed against redox potentials in melts: under 80% of pairs were in order, and changes were worse than predicting none. A melt compensates each charge and these cells don't, and the errors follow the defect's charge, by about 1 eV for each unit.", "definitions": "A level is the Fermi level at which two relaxed charges are equal in energy, whatever barrier lies between them. A vertical level keeps the atoms of its first charge, and has no attraction between electron and hole. Each method's edges are its own highest filled and lowest empty levels of the same cell with nothing added. They can be tail states, and they and the film's own traps can lie on the miscoordinated atoms that a fast quench leaves. U is the level at which a charge gains an electron less that at which it loses one. It is given only at sites where every carrier is on or beside the defect, and the spin on the Na changes in both steps with no bond between anions made or broken, so its mean needn't be the difference of the mean levels. A carrier counts as spread if under about half of it lies in a sphere of 15 atoms' volume. So small a cell can't hold a shallow, hydrogen-like state. A state with no unpaired electron is spin-restricted. Each method has its own state of each charge, which is the lowest that it found, except that one with a spread carrier has to be 0.7 eV lower to count, and one with a carrier trapped elsewhere 0.5 eV. Charges that weren't tried can be lower, as the film itself can trap further carriers. A bond is any contact within 0.45 Å of the covalent radii's sum that no third atom bridges at over 80°. Formation energies have the Fermi level at the method's own valence edge, and exchange atoms with bcc Na. They leave out what the glass itself gained, where undoing the defect shows a gain. If the Na held all the change, its formal valence would be the charge. An atom's spin or share is that in its Voronoi cell.", "charges_tried": ["+1", "0"], "site": "6 of 6", "place_angstrom": [0.16, 2.51, 10.54], "the_host_cells_atoms_by_number_of_bonds_in_r2scan": {"N": {"3": 44}, "O": {"2": 20, "3": 2}, "Si": {"4": 42, "5": 2}}, "structure_before_relaxing_made_from_the_r2scan_host": {"lattice_angstrom": [[10.602, 0.083, -0.054], [0.084, 11.062, -0.032], [-0.054, -0.032, 10.816]], "positions_angstrom": {"N1": [1.18, 4.73, 6.43], "N2": [1.58, 5.72, 3.87], "N3": [7.95, 3.45, 2.6], "N4": [6.39, 2.63, 0.89], "N5": [0.71, 10.54, 4.69], "N6": [7.68, 6.04, 6.36], "N7": [5.09, 1.87, 3.32], "N8": [0.5, 0.35, 10.41], "N9": [1.75, 10.67, 7.6], "N10": [3.73, 3.99, 5.15], "N11": [10.57, 3.55, 3.62], "N12": [10.17, 7.51, 6.52], "N13": [0.47, 1.92, 6.33], "N14": [1.13, 6.64, 10.46], "N15": [5.77, 1.3, 9.47], "N16": [9.42, 2.08, 1.14], "N17": [5.32, 9.5, 9.59], "N18": [10.58, 5.58, 1.64], "N19": [3.13, 9.51, 5.32], "N20": [6.38, 7.42, 2.72], "N21": [7.07, 0.59, 7.64], "N22": [2.62, 10.17, 10.61], "N23": [6.09, 7.38, 8.45], "N24": [8.04, 8.15, 4.47], "N25": [5.72, 9.97, 3.44], "N26": [0.22, 8.9, 9.09], "N27": [7.38, 8.5, 0.16], "N28": [8.34, 10.9, 10.56], "N29": [8.08, 9.09, 7.98], "N30": [3.73, 8.57, 7.42], "N31": [8.54, 4.3, 10.58], "N32": [3.04, 10.73, 2.77], "N33": [9.77, 10.49, 6.89], "N34": [2.86, 6.34, 1.61], "N35": [1.71, 4.02, 0.22], "N36": [4.87, 0.29, 1.04], "N37": [4.46, 8.61, 1.33], "N38": [9.27, 6.07, 4.09], "N39": [8.59, 10.11, 2.65], "N40": [3.58, 7.42, 9.87], "N41": [3.68, 2.65, 10.72], "N42": [8.71, 1.93, 9.42], "N43": [9.44, 1.37, 3.97], "N44": [8.12, 6.32, 1.61], "O45": [0.46, 10.69, 2.09], "O46": [4.87, 2.58, 7.28], "O47": [5.35, 7.4, 5.78], "O48": [2.03, 2.79, 8.4], "O49": [5.41, 4.29, 3.02], "O50": [7.57, 10.56, 5.29], "O51": [3.0, 5.02, 9.05], "O52": [4.33, 0.14, 7.2], "O53": [5.16, 5.25, 7.16], "O54": [7.67, 3.92, 7.96], "O55": [6.46, 3.69, 5.6], "O56": [5.51, 6.3, 0.45], "O57": [1.63, 7.01, 8.02], "O58": [2.65, 6.65, 5.86], "O59": [9.03, 3.58, 5.77], "O60": [1.61, 8.43, 3.27], "O61": [1.81, 1.58, 1.53], "O62": [2.93, 3.52, 2.62], "O63": [3.9, 7.56, 3.81], "O64": [10.26, 3.92, 8.35], "O65": [10.0, 8.79, 0.72], "O66": [9.3, 6.73, 10.06], "Si67": [0.99, 6.46, 6.71], "Si68": [0.83, 3.27, 7.41], "Si69": [1.46, 5.56, 0.87], "Si70": [4.6, 0.22, 2.77], "Si71": [0.49, 0.11, 6.39], "Si72": [4.19, 3.35, 3.59], "Si73": [10.58, 5.25, 3.33], "Si74": [7.97, 6.9, 3.22], "Si75": [5.02, 3.87, 6.34], "Si76": [5.09, 8.48, 2.91], "Si77": [1.33, 10.3, 9.33], "Si78": [4.08, 7.1, 0.64], "Si79": [2.56, 2.9, 1.18], "Si80": [10.09, 2.6, 5.0], "Si81": [8.82, 3.58, 9.04], "Si82": [7.42, 0.81, 9.34], "Si83": [8.55, 9.61, 0.88], "Si84": [2.66, 3.58, 9.68], "Si85": [7.76, 4.31, 6.38], "Si86": [2.15, 9.88, 3.95], "Si87": [10.47, 7.86, 10.28], "Si88": [4.6, 8.18, 8.77], "Si89": [8.03, 3.11, 0.84], "Si90": [3.24, 10.12, 6.94], "Si91": [9.8, 8.94, 7.67], "Si92": [5.43, 1.14, 7.81], "Si93": [4.38, 9.95, 0.17], "Si94": [2.38, 5.04, 5.22], "Si95": [8.05, 10.49, 6.83], "Si96": [1.72, 11.09, 1.07], "Si97": [9.41, 2.57, 2.75], "Si98": [3.81, 7.97, 5.78], "Si99": [6.9, 8.67, 9.28], "Si100": [6.31, 2.99, 2.57], "Si101": [2.34, 6.48, 9.31], "Si102": [8.84, 7.02, 5.48], "Si103": [10.1, 10.91, 3.35], "Si104": [6.14, 6.57, 6.96], "Si105": [2.43, 7.05, 3.11], "Si106": [5.16, 1.74, 0.12], "Si107": [7.42, 9.69, 3.92], "Si108": [9.22, 5.72, 0.52], "Si109": [6.75, 7.16, 1.07], "Si110": [9.57, 1.02, 10.62], "Na111": [0.16, 2.51, 10.54]}}, "gap_in_hse06_ev": 4.62, "gap_in_r2scan_ev": 3.67, "levels": [{"charges": "+1/0", "above_valence_edge_in_hse06_ev": 2.95, "below_conduction_edge_in_hse06_ev": 1.67, "above_valence_edge_in_r2scan_ev": 2.19, "notes_on_hse06": ["Here a carrier lies mainly on the film's atoms beyond the defect's first neighbours at charge 0, in a trap that the film has anyway or that the defect made."]}], "states_in_hse06": [{"charge": "+1", "unpaired_electrons": 0, "lowest_of_the_charges_tried_at_fermi_levels": "below 2.95 eV", "formation_energy_in_r2scan_ev": -1.91, "correction_included_in_hse06_ev": 0.34, "bonds_of_the_added_Na": "N at 2.13, N at 2.26, O at 2.31, N at 2.38, O at 2.48, O at 2.56, N at 2.74, N at 2.76 Å", "other_minima": [{"uncorrected_energy_over_this_in_hse06_ev": 0.15, "unpaired_electrons": 0}], "unpaired_electrons_tried_in_either_method": [0], "starts": {"HSE06": 2, "r²SCAN": 7}, "largest_force_ev_per_angstrom": 0.01, "relaxed_positions_of_atoms_that_moved_over_0.15_angstrom": {"N8": [0.24, 0.55, 9.89], "N15": [5.63, 1.2, 9.44], "N22": [2.51, 10.25, 10.69], "N28": [8.21, 10.83, 10.56], "N35": [1.88, 4.13, 0.26], "N42": [8.36, 2.03, 9.67], "O61": [1.79, 1.61, 1.26], "O64": [10.17, 3.73, 8.35], "Si81": [8.68, 3.58, 9.02], "Si82": [7.27, 0.75, 9.38], "Si84": [2.8, 3.7, 9.68], "Si89": [8.06, 2.96, 0.69], "Si96": [2.0, 11.06, 1.4], "Si110": [9.44, 0.89, 10.59], "Na111": [0.32, 2.74, 10.4]}}, {"charge": "0", "unpaired_electrons": 1, "carriers": "some trapped elsewhere in the film", "lowest_of_the_charges_tried_at_fermi_levels": "above 2.95 eV", "formation_energy_in_r2scan_ev": 0.28, "bonds_of_the_added_Na": "N at 2.13, N at 2.25, O at 2.30, N at 2.39, O at 2.47, O at 2.51, N at 2.76, N at 2.78 Å", "atoms_with_most_spin": [{"atom": "Si67", "spin": 0.56, "from_the_added_atom_angstrom": 5.4, "bonds": "O at 1.59, N at 1.74, N at 1.86 Å"}, {"atom": "N12", "spin": 0.1, "from_the_added_atom_angstrom": 6.0, "bonds": "Si at 1.73, Si at 1.74, Si at 1.77 Å"}], "unpaired_electrons_tried_in_either_method": [1], "starts": {"HSE06": 3, "r²SCAN": 14}, "largest_force_ev_per_angstrom": 0.015, "relaxed_positions_of_atoms_that_moved_over_0.15_angstrom": {"N8": [0.22, 0.53, 9.9], "N12": [9.89, 7.52, 6.73], "N15": [5.63, 1.16, 9.47], "N22": [2.5, 10.24, 10.69], "N28": [8.21, 10.84, 10.59], "N29": [7.99, 9.21, 8.06], "N35": [1.89, 4.12, 0.25], "N42": [8.36, 2.03, 9.7], "O47": [5.51, 7.53, 5.8], "O57": [1.6, 6.98, 7.87], "O58": [3.13, 6.47, 5.83], "O61": [1.81, 1.6, 1.25], "O62": [2.95, 3.36, 2.68], "O64": [10.19, 3.7, 8.36], "Si67": [0.75, 6.5, 6.62], "Si82": [7.27, 0.75, 9.37], "Si84": [2.81, 3.69, 9.67], "Si89": [8.06, 2.96, 0.7], "Si96": [2.01, 11.06, 1.41], "Si110": [9.44, 0.89, 10.61], "Na111": [0.35, 2.72, 10.39]}}]}